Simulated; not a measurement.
{"formula": "Pt2RhAl", "space_group": "Fmmm", "property": "Bader charges", "method": {"name": "r²SCAN, with Bader's analysis of the density", "program": "our DFT code", "known_error": "In our tests on over 100 crystals, our DFT code's and VASP's mean charges of an element differed by 0.01 e in the median, and by about 0.3 e at most, in perchlorates, where our DFT code's match a calculation with all the electrons."}, "notes": ["Sites are numbered by element in the order of the structure's list, and are given only where an element's atoms differ by 0.05 e or more.", "A Bader charge is not an oxidation state: in a salt it's usually smaller, and in an alloy it also counts how the atoms share the space.", "Our own script averages the atoms' charges, and gives any maximum of the density on a bond between two like atoms of a non-metal or metalloid to those atoms.", "Electrons between the atoms, as in an electride, count as an atom's unless the density has a maximum there.", "The values leave out spin–orbit coupling."], "structure": {"cell": {"a": 7.433, "b": 7.668, "c": 8.078}, "sites": [["Pt", "8f", 0.25, 0.25, 0.25], ["Pt", "8h", 0, 0.1973, 0], ["Rh", "8g", 0.3076, 0, 0], ["Al", "8i", 0, 0, 0.2484]], "relaxed_in": "r²SCAN", "starting_structure": "a calculated one from the Alexandria database"}, "values": {"mean_charges_e": {"Pt": -0.87, "Rh": -0.46, "Al": 2.2}, "charges_of_unlike_sites_e": {"Pt1": -0.92, "Pt2": -0.83}, "mean_basin_volumes_Å3": {"Pt": 18.5, "Rh": 15.8, "Al": 4.7}}, "ground_state": {"method": "r²SCAN", "program": "our DFT code", "energy_above_hull_meV_per_atom": 9, "magnetic_order": "none"}, "run_times": {"this_property": ["Our DFT code, r²SCAN single point with Bader charges (8 atoms, 9×9×9 k-mesh): 13 s on 4 vCPUs (AMD EPYC)."]}}